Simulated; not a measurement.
{"formula": "Li4GdSbO6", "space_group": "C2", "property": "refractive index and optical absorption", "method": {"name": "r²SCAN by independent particles, moved to HSE06's gap, without excitons, local fields, phonons or spin–orbit coupling", "program": "dft", "known_error": "We have no test on magnets, and in our tests on 54 other crystals with direct gaps over 1.2 eV, it missed the refractive index measured below the gap by 3% on average."}, "notes": ["In a magnet one shift for all transitions is crude, and those within an ion's own shell, which colour many such crystals, are missing. If p, d or f levels of Sb form a band edge, spin–orbit coupling mixes them, which can brighten a weak or forbidden transition, though not one that parity forbids. r²SCAN misplaces the f levels of Gd, so the transitions from or to them are unreliable.", "The remaining notes are on the crystal's structure and ground state.", "The gap in r²SCAN is typically 20 to 30% too narrow, by our tests.", "r²SCAN can choose the wrong magnetic order, or give one to a crystal that really has none."], "caution": "The crystal's structure or ground state is in some doubt; see the notes after the results.", "values": {"refractive_index_at_long_wavelengths": 1.82, "electronic_permittivity": 3.3, "refractive_index_at_589_nm": 1.84, "refractive_index_at_589_nm_by_polarisation": {"nearly perpendicular to the ab plane": 1.81, "at 5° from a": 1.85, "along b": 1.87}, "birefringence_at_long_wavelengths": 0.051, "birefringence_at_589_nm": 0.054, "abbe_number": 44, "onset_of_direct_absorption_at_1_per_μm_eV": 5.12, "onset_above_band_gap_eV": 0.21, "onset_of_direct_absorption_at_10_per_μm_eV": 5.93, "direct_absorption_at_589_nm_per_μm": 0, "efficiency_of_an_ideal_solar_cell_0.5_μm_thick_by_direct_absorption_percent": 0.0}, "structure": {"cell": {"a": 5.414, "b": 9.8, "c": 5.197, "beta": 107.07}, "sites": [["Li", "2a", 0, 0, 0], ["Li", "2a", 0, 0.2681, 0], ["Li", "2a", 0, 0.675, 0], ["Li", "2b", 0, 0.8041, 0.5], ["Gd", "2b", 0, 0.4686, 0.5], ["Sb", "2b", 0, 0.1391, 0.5], ["O", "4c", 0.2084, -0.0068, 0.7342], ["O", "4c", 0.2184, 0.2843, 0.7327], ["O", "4c", 0.2345, 0.1412, 0.2654]], "relaxed_in": "r²SCAN", "starting_structure": "a calculated one from the Open Quantum Materials Database"}, "ground_state": {"method": "r²SCAN", "program": "dft", "energy_above_hull_meV_per_atom": 60, "magnetic_order": "ferromagnetic", "kind_of_order_is_decided_in_this_method": false}, "notes_on_the_results": {"notes": ["Every transition is moved up by 1.06 eV, which makes the least direct gap 5.02 eV, as in HSE06. The band gap in HSE06 is 4.90 eV, and without phonons nothing is absorbed between the two.", "The transition across r²SCAN's least direct gap, at Γ, is weak: its Kane energy 2|p|²/m is 0.42 eV, as a mean over polarisations. The first transition at that point whose mean Kane energy is 1 eV or more lies 0.07 eV higher.", "The polarisations' onsets lie close together: their spread, from where one reaches 1 per μm to where all do, is 0.06 eV.", "Up to 12 eV, the mean ε₂, smoothed by 0.1 eV, has a peak of 6.1 at 10.2 eV.", "The onsets share the error of HSE06's gap. In our tests on crystals other than halides to which it gave 4 to 6 eV, HSE06 missed 14 measured band gaps by 0.4 eV on average, nearly always too narrow, and 28 edges of absorption by as much, either way.", "The remaining notes are on the crystal's structure and ground state.", "The magnetic order is undecided, since the lowest states are too close to rank with confidence.", "The gap depends on the order: in r²SCAN and on the same k-points, another state, with opposed spins and no net moment, has a gap that is 0.13 eV wider."]}, "run_times": {"this_property": ["HSE06 single point with band energies (12 atoms, 36 k-points, bands at 3 k-points, spin-polarised): 42 s on 16 vCPUs (Intel Xeon).", "r²SCAN single point with independent-particle optics (12 atoms, 288 k-points, 88 bands, k·p interpolation between the k-points, spin-polarised): 57 s on 16 vCPUs (Intel Xeon).", "r²SCAN single point with independent-particle optics (12 atoms, 288 k-points, 1 k-point for the optics, 32 empty bands, spin-polarised): 61 s on 16 vCPUs (Intel Xeon).", "Together these used 43 vCPU-minutes."]}}